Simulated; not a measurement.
{"formula": "RbB3N2H12", "space_group": "P2_1/c", "property": "orbital make-up of the electronic states", "method": {"name": "r²SCAN, with Löwdin's projections of the states", "program": "our DFT code", "known_error": "In our tests on 61 crystals, our DFT code and VASP agreed within 0.05 eV on a centre and 1 point on a share nine times in ten, but another choice of orbitals often changes a share by 10 to 60% of itself, and typically moves a centre by 0.1 eV, or by 0.3 for an early metal's d and 0.7 for a metal's p."}, "notes": ["Our DFT code projects the states on free atoms' orbitals, made orthogonal by Löwdin's method, and our own script averages over energy, so counts and shares are approximate.", "A shell's centre is the mean energy of the middle 80% of its filled states, over all its element's atoms, and its marks are the means around their 10% and 90% points. Its count includes its share of the bonds, so a formally empty shell has one too.", "What a shell has below the lowest energy that is counted, as in the 2s bands of N, O and F, is left out, so its count can be short.", "Energies are from the valence-band top, and states are counted down to −12 eV, or −17 for Rb 4p. A shell may have gaps between its marks, so its centre is a mean and needn't be a level. Weight in a distant band can pull a mark far out, and the centre too.", "The shares of the highest filled and the lowest empty state are means over any states that are degenerate with them. Those within 0.3 eV can differ, since a flatter band nearby can outweigh that state.", "These states are calculated without spin–orbit coupling, which would split Rb 4p.", "The remaining notes are on the crystal's structure and ground state.", "The gap in r²SCAN is typically 20 to 30% too narrow, by our tests."], "caution": "Some of these results are doubtful; see the notes after them.", "values": {"filled_shells": {"Rb 4p": {"electrons_per_atom": 6.0, "centre_eV": -8.4, "lower_mark_eV": -8.5, "upper_mark_eV": -8.0}, "B 2p": {"electrons_per_atom": 2.3, "centre_eV": -1.25, "lower_mark_eV": -4.7, "upper_mark_eV": -0.2}, "N 2p": {"electrons_per_atom": 4.1, "centre_eV": -4.91, "lower_mark_eV": -6.9, "upper_mark_eV": -1.4}, "H 1s": {"electrons_per_atom": 0.8, "centre_eV": -2.44, "lower_mark_eV": -6.7, "upper_mark_eV": -0.2}}, "shares_within_0.3_eV_of_the_valence_band_top_percent": {"H 1s": 50, "B 2p": 43, "N 2p": 6, "the rest": 1}, "shares_within_0.3_eV_of_the_conduction_band_bottom_percent": {"B 2p": 26, "H 1s": 23, "N 2p": 3, "the rest": 49}, "shares_of_the_highest_filled_state_percent": {"H 1s": 50, "B 2p": 43, "N 2p": 6, "the rest": 1}, "shares_of_the_lowest_empty_state_percent": {"B 2p": 31, "H 1s": 25, "N 2p": 3, "the rest": 41}}, "structure": {"cell": {"a": 7.462, "b": 4.741, "c": 19.362, "beta": 96.93}, "sites": [["Rb", "4e", 0.0218, 0.1344, 0.1306], ["B", "4e", 0.2495, 0.1423, 0.3088], ["B", "4e", 0.2825, 0.6408, 0.5123], ["B", "4e", 0.398, 0.7051, 0.142], ["N", "4e", 0.427, 0.693, 0.0637], ["N", "4e", 0.4507, 0.0262, 0.3141], ["H", "4e", 0.1334, 0.7406, 0.5164], ["H", "4e", 0.1495, -0.0186, 0.2731], ["H", "4e", 0.2458, 0.1233, 0.7825], ["H", "4e", 0.2051, 0.3463, 0.8674], ["H", "4e", 0.2497, 0.6102, 0.149], ["H", "4e", 0.3212, 0.6639, 0.4529], ["H", "4e", 0.2859, 0.1083, 0.0292], ["H", "4e", 0.4094, 0.5504, 0.6618], ["H", "4e", 0.4265, 0.4869, 0.0487], ["H", "4e", 0.4541, 0.6752, 0.8329], ["H", "4e", 0.4477, 0.2316, 0.9423], ["H", "4e", 0.4852, 0.0034, 0.265]], "relaxed_in": "r²SCAN", "starting_structure": "a measured one from the Crystallography Open Database"}, "ground_state": {"method": "r²SCAN", "program": "our DFT code", "energy_above_hull_meV_per_atom": 44, "magnetic_order": "none"}, "notes_on_the_results": {"notes": ["The highest energy at which Rb 4p holds most of the states is −8.26 eV, and the next band begins 1.05 eV above that.", "The rest of the states lies in shells that aren't named, such as most elements' outer s, or in no orbital, as between the atoms. At the conduction-band bottom it is so large that the named shells are a poor description. Most metals' empty p shells aren't projected on, so their neighbours' counts and shares take in part of that weight."]}, "run_times": {"this_property": ["Our DFT code, r²SCAN single point with density of states (72 atoms, 72 k-points, 288-point k-mesh for the density of states): 85 s on 16 vCPUs (AMD EPYC)."]}}